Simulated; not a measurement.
{"title": "A matched pair for the selective deposition of TiN: TiBr₄, with aniline as the inhibitor, on Cu(111) and on SiO₂", "precursor": "TiBr₄ [titanium tetrabromide]", "inhibitor": "aniline", "co-reactant": "NH₃ [ammonia]", "series": ["Selective deposition: TiBr₄ [titanium tetrabromide], after aniline, on two surfaces. The first is each member in turn, and the second is amorphous SiO₂ with 4.1 OH per nm²", "Selective deposition: each precursor, after aniline, on two surfaces. The first is bare Cu(111), and the second is amorphous SiO₂ with 4.1 OH per nm²"], "method": "Plane-wave PAW DFT, on periodic slabs. Learned potentials quenched any glass and proposed the poses and paths, and r²SCAN+rVV10 refined the lowest, so it gives the structures, bond lengths and charges. The other functionals' energies are single points on those structures, with hybrids only where the slab has a gap. A lower pose or path may exist, and only a few sorts of first reaction were searched. On a layer those were up to three sorts at what is left of the surface, and one attack on the inhibitor.", "known_errors": "Such calculations failed our test of whether they predict a measured selectivity. A kinetic rule, which we fixed beforehand, turned their energies into a call of growth on one surface, on the other, or with no selectivity. It was right for 22 of 50 published cases (44%), where always saying “no selectivity” is right for 25. Of the 25 selective cases it got 6 and had 3 backwards, and it called 9 of the other 25 selective. Where all the functionals agreed it was right for 19 of 38. On 24 further cases it got 11, as does that same guess. This tests the slabs, the energies and that rule together, and says nothing of any one energy's accuracy. The simpler comparisons of rates that are given here weren't tested themselves, and neither they nor the methods' agreement should be read as a forecast of whether or where a film grows. Each surface is one small, ideal patch, which is taken to stay as it is. A rate is that of the most reactive site that was found, however scarce, so a face with few such sites can seem as reactive as one with many. Steps, grain boundaries, dirt, later reactions, the precursor's decomposition in the gas and the growth of nuclei are left out, so a ratio of first steps' rates isn't a film's selectivity. This method's transition states missed our check against measurements: r²SCAN+rVV10 put 18 of 19, mostly of small molecules on silicon and metals, lower against the gas than experiments do, and was off by 0.38 eV on average (76% of their mean size, or 3.7 decades in a rate at 250 °C), and rev-vdW-DF2 by 0.30 eV (59%). A second check judged r²SCAN+rVV10's mean errors by pass marks that we fixed beforehand. Its measurements are mostly of small molecules, and its desorptions mostly of weakly bound ones, near 200 K. The 55 free-energy barriers to desorption from metals were 22% off, mostly too high, which passes, but is no better than guessing one value for all (rev-vdW-DF2 was 30% off, mostly too low, and misses). Without Au and Ag r²SCAN+rVV10's error is 32%, which would miss. The 31 on bare oxides and graphite were 18% off, which passes (rev-vdW-DF2 was 29% off, and misses). The 20 prefactors of desorption were 1.5 decades off, mostly too high, which only just passes, but is no better than guessing one value for all. The 16 free-energy barriers to a first reaction on metals were 26% off, mostly too low, which misses (rev-vdW-DF2 was 26% off, mostly too low, and misses). The 14 free-energy barriers to a layer's decomposition on metals were 51% off, mostly too high, which misses, and is no better than guessing one value for all (rev-vdW-DF2 was 50% off, and misses). The worst was four times too high, in a perfect layer that left its fragments no free site, and 3 more layers gave no value. The 10 chances that a precursor reacts at a collision were 4.2 decades off, too high in 8, which misses, and is no better than guessing one value for all (rev-vdW-DF2 was 4.0 decades off, too high in 8, and misses). About half of those references are our estimates from the dose that saturates a face, whereas the calculation is for its best site. The 12 chances that H₂ or CH₄ reacts at a collision with a metal were 1.6 decades off, too high in 12, which passes (rev-vdW-DF2 was 1.0 decades off, too high in 10, and passes). The 43 full layers' densities were 27% off, which misses. On metals the outcome was right for 42 of 43 molecules that react on heating, and 18 of 27 that leave whole, which misses. Another 5 of its slowest cases hadn't ended. No rate was checked for a precursor of Mo, Ru or Hf, on a native oxide, or for any precursor on a layer. The SiO₂ slab isn't in its lowest form. The values here count from the slab as it was prepared, unless they say otherwise.", "definitions": "Energies are electronic ones, in eV, with no zero-point term. A binding energy, a top and a reaction energy count from the surface and the molecule apart, and are negative where they lie lower. A reaction's top is its highest saddle, or what stands in for one, and its products may lie higher still. Its barrier is that top above the whole molecule's bound state, as it's given. No barrier was searched between that state and the gas or a path's start, so the desorption barrier is taken as the binding's size. A reaction's values are those of the site where its path was followed, and its product may lie lower at another. A table of the fastest reaction's rates takes each method's own fastest at each temperature. But on a layer each reaction's way in from the gas was followed too, and gives the top where it's the harder step. A layer's loss counts from the intact layer, with any co-reactant apart. It's that of one of the better-held molecules, so a weaker one may go sooner, and the last ones later. A method that has no value for it is given r²SCAN+rVV10's in the fates. Those and the uptakes are a freshly dosed layer's, before any co-reactant. A star marks what is bound to the surface, and ·H a molecule or ligand that has taken up a hydrogen.", "rates": {"about": "Rates are by transition-state theory, from each named method's energies on r²SCAN+rVV10's structures, with a value for each temperature. The spread is the range of the methods' logarithms. rev-vdW-DF2 and optB88-vdW are close kin, so their agreement shows little. Gases are ideal, with their translation, rigid rotation, symmetry number and spin. Calculated vibrations are r²SCAN+rVV10's harmonic ones, of the whole molecule and of the surface's light atoms that it engages. A small imaginary one counts as real, and any under 50 cm⁻¹ is raised to that. Vibrations from the clean face are r²SCAN+rVV10's harmonic ones for the same sort of state without the inhibitor, so they leave out any entropy that crowding takes. Estimated vibrations come from a rule of ours, which turns a gas's rigid motions into soft vibrations and is fitted to calculated ones, so their prefactors are only typical ones. On 919 calculated states, most of them outside that fit, it misses the free energy's thermal part by 12% on average (about 13-fold in a rate at 280 °C), and by far more with bulky ligands, so it's shifted to match a like calculated state where there is one. Every site is taken to cover 0.2 nm², to match the calculated one, to ignore its neighbours and to trap each molecule that strikes it while it's empty. Desorption follows from that by detailed balance. “At once” marks a constant over kT/h, about 10¹³ s⁻¹, where this theory fails and no spread is given. A reaction's rate is how fast an unreacted site is converted for good, if that were its only reaction. A product can fall back until its by-product leaves, or until a further step uses it up, which is assumed to take a second. Only the time that a site spends unreacted is counted, so a rate can exceed that step's. A layer's group that leaves as a molecule counts as lost only once it's in the gas. An H atom that splits off an arriving molecule on a metal is assumed not to return. The rate includes the wait for a molecule, so it can't exceed the collisions, and methods that all reach that limit may still differ on the barrier. Tunnelling, other conformers and a weakly bound molecule's free gliding are left out, so the spread isn't the whole error. These are single steps on an ideal face, and not rates of growth.", "celsius": [250, 400, 550], "pressures_Pa": {"precursor": 10, "inhibitor": 100, "co-reactant": 100}}, "surfaces": {"Cu(111)": {"is": "bare Cu(111)", "work_function_eV": {"r²SCAN+rVV10": 4.93}}, "SiO₂": {"is": "amorphous SiO₂ with 4.1 OH per nm²", "note": "This is one patch of 1.5 nm² of one glass, whose sites differ from each other and from other patches'. It has strained small rings, and hollows about 5 Å deep.", "its_form_here": "These are the values of another form of the surface, 0.02 eV below the prepared one in r²SCAN+rVV10, to which it relaxed once a molecule was taken off.", "slab's_band_edges_from_the_vacuum_eV": {"r²SCAN+rVV10": {"highest_filled": -7.92, "lowest_empty": -1.74}, "HSE06-D3(BJ)": {"highest_filled": -8.86, "lowest_empty": -1.55}}}}, "precursor_on_the_clean_surfaces": {"Cu(111)": {"cell": "0.88 nm², 64 atoms before the gas, 4×4 k-points and 510 eV", "whole_molecule": {"held_by": "1 bond between its Ti and the face's Cu and 6 bonds between its Br and the face's Cu", "shortest_distances_Å": {"its Ti to the face's Cu": 2.32, "its Br to the face's Cu": 2.55}, "its_most_stretched_bond": "Ti–Br, by 11%", "bader_charge_of_the_bound_molecule_e": -0.5, "binding_energy_eV": {"r²SCAN+rVV10": -1.97, "rev-vdW-DF2": -1.31, "optB88-vdW": -1.33, "spread": "0.66 eV (34%)"}, "vibrations": "calculated", "desorption": {"log10_prefactor_per_second_at_400_C": 16.6, "log10_rate_constant_per_second": {"r²SCAN+rVV10": [-1.0, 3.0, 5.4], "rev-vdW-DF2": [5.3, 7.8, 9.4], "optB88-vdW": [5.1, 7.7, 9.3], "spread": [6.3, 4.8, 4.0]}}}, "fastest_reaction_by_r²SCAN+rVV10_at_400_C": {"equation": "TiBr₄ → TiBr₃* + Br*", "doubts": ["Some of these results are doubtful; see the notes after them."], "sort": "scission of its Ti–Br bond", "lengths_at_its_top_Å": {"Ti–Br, parting": 3.02}, "bader_charge_of_the_gas's_atoms_at_its_end_e": -0.39, "reaction_energy_eV": {"r²SCAN+rVV10": -1.98, "rev-vdW-DF2": -1.34, "optB88-vdW": -1.38, "spread": "0.64 eV (32%)"}, "vibrations": "calculated", "log10_prefactor_per_second_at_400_C": 12.6, "notes_on_the_results": {"doubts": ["By r²SCAN+rVV10 at 400 °C its product mostly falls back, so its rate rests on the assumed further step, and would be higher if that is quicker, as when its parts move apart on the metal or one of them desorbs.", "A path with a saddle 0.15 eV lower was passed over, for its poorer product or its other stages."]}}}}, "inhibitor_on_the_clean_surfaces": {"Cu(111)": {"cell": "0.88 nm², 64 atoms before the gas, 4×4 k-points and 510 eV", "whole_molecule": {"held_by": "1 bond between its N and the face's Cu", "shortest_distances_Å": {"its N to the face's Cu": 2.21}, "bader_charge_of_the_bound_molecule_e": 0.06, "binding_energy_eV": {"r²SCAN+rVV10": -1.18, "rev-vdW-DF2": -0.86, "optB88-vdW": -0.96, "spread": "0.32 eV (27%)"}, "vibrations": "calculated", "desorption": {"log10_prefactor_per_second_at_400_C": 16.9, "log10_rate_constant_per_second": {"r²SCAN+rVV10": [6.8, 9.1, 10.5], "rev-vdW-DF2": [9.8, 11.4, 12.4], "optB88-vdW": [8.9, 10.7, 11.8], "spread": [3.0, 2.3, 1.9]}}}, "fastest_reaction_by_r²SCAN+rVV10_at_400_C": {"equation": "aniline → NHPh* + H*, by N–H scission", "doubts": ["Some of these results are doubtful; see the notes after them."], "sort": "scission of its N–H bond", "lengths_at_its_top_Å": {"N–H, parting": 1.62}, "bader_charge_of_the_gas's_atoms_at_its_end_e": -0.78, "reaction_energy_eV": {"r²SCAN+rVV10": -0.78, "rev-vdW-DF2": -0.26, "optB88-vdW": -0.29, "spread": "0.52 eV (67%)"}, "vibrations": "calculated", "log10_prefactor_per_second_at_400_C": 12.7, "notes_on_the_results": {"doubts": ["By r²SCAN+rVV10 at 400 °C its H could return within a second, so its rate holds only if that H is carried off.", "Its reaction energy is that of a lower form of the product, to which no way was calculated."]}}, "other_reactions": [{"equation": "aniline → C₆H₆N* + H*, by C–H scission", "r²SCAN+rVV10": {"reaction_energy_eV": -0.48}}]}, "SiO₂": {"cell": "1.45 nm², 101 atoms before the gas, 1×1 k-points and 540 eV", "whole_molecule": {"shortest_distances_Å": {"its N to the face's H": 1.73}, "bader_charge_of_the_bound_molecule_e": 0.11, "binding_energy_eV": {"r²SCAN+rVV10": -1.13, "rev-vdW-DF2": -1.03, "optB88-vdW": -1.3, "HSE06-D3(BJ)": -1.16, "ωB97M-V": -1.17, "spread": "0.27 eV (24%)"}, "vibrations": "calculated", "desorption": {"log10_prefactor_per_second_at_400_C": 17.1, "log10_rate_constant_per_second": {"r²SCAN+rVV10": [7.5, 9.6, 11.0], "rev-vdW-DF2": [8.5, 10.4, 11.6], "optB88-vdW": [5.8, 8.4, 9.9], "HSE06-D3(BJ)": [7.2, 9.4, 10.8], "ωB97M-V": [7.1, 9.4, 10.8], "spread": [2.7, 2.0, 1.7]}}}, "fastest_reaction_by_r²SCAN+rVV10_at_400_C": {"equation": "OH* + aniline → NHPh* + H₂O", "doubts": ["Some of these results are doubtful; see the notes after them."], "sort": "condensation of its N–H with the face's O–H group", "lengths_at_its_top_Å": {"N–H, parting": 1.34, "O–H, parting": 1.34, "Si–N, forming": 1.85, "H–O, forming": 1.18}, "desorption_barrier_of_the_by_product_eV": {"r²SCAN+rVV10": 0.5, "rev-vdW-DF2": 0.38, "optB88-vdW": 0.46, "HSE06-D3(BJ)": 0.39, "ωB97M-V": 0.47, "spread": "0.12 eV (24%)"}, "vibrations": "calculated", "log10_prefactor_per_second_at_400_C": 11.8, "notes_on_the_results": {"doubts": ["An approximate top stands in for its transition state, so its rate is rough.", "Its top is a saddle that a separate search of ours found, and wasn't converged again here."]}}, "other_reactions": [{"equation": "aniline → NHPh* + H*, by N–H scission, opening one of the face's Si–O bonds", "r²SCAN+rVV10": {"reaction_energy_eV": -0.46}, "notes_on_the_results": {"doubts": ["At 400 °C its product mostly falls back."]}}]}}, "inhibitor_layers": {"Cu(111)": {"form": "a layer of C₆H₆N from aniline, held by N–Cu bonds (aniline → C₆H₆N* + ½ H₂)", "height_Å": 6.4, "bonds_to_the_face": {"N–Cu": {"for_each_molecule": 2.0, "mean_Å": 2.04}}, "share_of_the_face_hidden_from_above": 1.0, "widest_opening_from_above_Å": 0.1, "widest_opening_with_one_missing_Å": 1.8, "energy_of_adding_the_first_eV": {"r²SCAN+rVV10": -0.46, "rev-vdW-DF2": -0.1, "optB88-vdW": -0.18, "spread": "0.36 eV (78%)"}, "loss_by_NH₃": {"equation": "C₆H₆N* + NH₃ → aniline + NH₂*", "doubts": ["Some of these results are doubtful; see the notes after them."], "reaction_energy_with_the_by_product_in_the_gas_eV": {"r²SCAN+rVV10": 0.38, "rev-vdW-DF2": 0.26, "optB88-vdW": 0.44, "spread": "0.18 eV (47%)"}, "vibrations": "calculated", "log10_rate_per_molecule_per_second": {"r²SCAN+rVV10": [-3.5, -2.1, -1.1], "rev-vdW-DF2": [-3.8, -2.3, -1.3], "optB88-vdW": [-3.4, -2.0, -1.1], "spread": [0.4, 0.3, 0.2]}, "notes_on_the_results": {"doubts": ["The layer is crowded, in that its weakest molecule gains 0.6 eV less than a lone one in r²SCAN+rVV10. Any one molecule's loss can relieve that, so a fast loss may only thin the layer."]}}, "notes_on_the_results": {"doubts": ["At 200 °C, with the inhibitor at 100 Pa and what it gives off at 0.1 Pa, this layer's free energy is about 1.2 eV a cell above that of the clean face, by r²SCAN+rVV10 and a lone molecule's thermal terms. So it would fill only with more of the inhibitor, or less of that gas."]}}, "SiO₂": {"form": "a layer of C₆H₆N from aniline, held by N–Si bonds, in place of some of the face's OH (aniline + OH* → C₆H₆N* + H₂O)", "molecules_in_the_cell": 5, "molecules_per_nm2": 3.4, "height_Å": 3.9, "bonds_to_the_face": {"N–Si": {"mean_Å": 1.7}}, "hydrogen_bonds": {"the face's O–H to its N": {"for_each_molecule": 0.2, "mean_Å": 1.78}, "its N–H to the face's O": {"for_each_molecule": 0.2, "mean_Å": 2.17}}, "share_of_the_face_hidden_from_above": 0.81, "widest_opening_from_above_Å": 3.2, "widest_opening_with_one_missing_Å": 4.3, "energy_of_adding_the_first_eV": {"r²SCAN+rVV10": 0.11, "rev-vdW-DF2": 0.12, "optB88-vdW": -0.07, "HSE06-D3(BJ)": -0.05, "ωB97M-V": 0.0, "spread": "0.19 eV (173%)"}, "notes_on_the_results": {"doubts": ["By r²SCAN+rVV10 this form wouldn't be taken up in 100 s at 100 Pa and then stay for a second, between 100 and 300 °C, so the layer may not form.", "At 200 °C, with the inhibitor at 100 Pa and what it gives off at 0.1 Pa, this layer's free energy is about 0.4 eV a cell above that of a layer of 1 molecule, by r²SCAN+rVV10 and a lone molecule's thermal terms. So it would fill only with more of the inhibitor, or less of that gas."]}}}, "precursor_on_a_full_layer": {"Cu(111)": {"note": "These take the layer as given, though r²SCAN+rVV10 doesn't show it to stay at 400 or 550 °C.", "cell": "1.48 nm², with 212 atoms in the slab and its layer, 2×2 k-points and a cutoff of 510 eV", "whole_molecule": {"held_by": "no bond or hydrogen bond, going by distances", "shortest_distances_Å": {"its Br to an inhibitor's H": 3.0}, "height_of_its_Ti_above_the_undisturbed_layer's_highest_heavy_atom_Å": 3.9, "bader_charge_of_the_bound_molecule_e": -0.18, "binding_energy_eV": {"r²SCAN+rVV10": -0.41, "rev-vdW-DF2": -0.39, "optB88-vdW": -0.55, "spread": "0.16 eV (39%)"}, "vibrations": "estimated", "desorption": {"log10_rate_constant_per_second": {"r²SCAN+rVV10": ["at once", "at once", "at once"], "rev-vdW-DF2": ["at once", "at once", "at once"], "optB88-vdW": [12.9, "at once", "at once"]}}}}, "SiO₂": "It wasn't calculated, since this layer isn't shown to stay at any of these temperatures, by any of the methods."}, "precursor_on_a_layer_with_one_molecule_missing": {"Cu(111)": {"note": "These take the layer as given, though r²SCAN+rVV10 doesn't show it to stay at 400 or 550 °C.", "cell": "1.48 nm², with 199 atoms in the slab and its layer, 2×2 k-points and a cutoff of 510 eV", "whole_molecule": {"held_by": "no bond or hydrogen bond, going by distances", "shortest_distances_Å": {"its Br to an inhibitor's H": 2.92}, "height_of_its_Ti_above_the_undisturbed_layer's_highest_heavy_atom_Å": 3.5, "bader_charge_of_the_bound_molecule_e": -0.16, "binding_energy_eV": {"r²SCAN+rVV10": -0.43, "rev-vdW-DF2": -0.4, "optB88-vdW": -0.59, "spread": "0.19 eV (44%)"}, "vibrations": "estimated", "desorption": {"log10_rate_constant_per_second": {"r²SCAN+rVV10": ["at once", "at once", "at once"], "rev-vdW-DF2": ["at once", "at once", "at once"], "optB88-vdW": [12.5, "at once", "at once"]}}}}, "SiO₂": "It wasn't calculated, since this layer isn't shown to stay at any of these temperatures, by any of the methods."}, "comparison": {"about": "These are calculated steps on ideal slabs, and no forecast of whether or where a film grows, even where the methods agree. A rule that we built on such steps called 22 of 50 published cases of selective deposition rightly (44%), where always saying “no selectivity” gets 25. What follows comes from the same states as the rates above. The precursor's uptake is how often an empty site gains it for at least a second. Where the bound molecule stays that long, every collision is assumed to count, less any that a calculated saddle before that state turns back. Otherwise it's the collisions times the chance of its likeliest reaction that leaves its central atom there. It has a range where a product can fall back or carry that atom off, or where the whole molecule, if it ignored its neighbours, would fill most sites but leaves within a second, as the further step that uses that state up takes a second or no time. Where r²SCAN+rVV10 has a by-product leave within that second, its calculated exit is the further step, and gives no range. By our own criterion the inhibitor stays where a lone molecule takes the layer's form within 100 s at 100 Pa, and then can't return to the gas within a second. A form that loses an H to a metal, or an acidic one to a bare metallic nitride's N or a metal's adsorbed O (whose hop to the metal is assumed), stays instead unless it's over 0.2 eV uphill in free energy, with that H adsorbed or gone as H₂ at 0.1 Pa, and always where we lack the H's energy. The layer is then taken to be complete, unless heat removes one of its molecules, or takes one over the top of a scission on a metal (other than a β hydrogen's), within a second, which may only thin it, and the precursor then has no rate. Nor has it where a form that wouldn't last crosses such a top, or loses one of two fragments other than H, sooner than it returns to the gas. Otherwise, where no form stays the surface is taken to be clean, though a few molecules may still break there, and where only another form does, whose layer wasn't calculated, the precursor has no rate. A layer is full by our own cut-off on what a further molecule gains, and a missing molecule's site is as it was before the inhibitor came. Further bonds, cross-links and reactions of a molecule's leftover ligands are left out, and only a few sorts of loss were searched. A form that has given off a by-product is assumed not to return, though on a hydroxylated oxide it might, by taking a neighbouring OH's proton.", "the_inhibitor's_fate": {"Cu(111)": {"note": "These leave out its decomposition, which has no calculated rate.", "r²SCAN+rVV10": ["stays only if its by-product can't return", "doesn't stay", "doesn't stay"], "rev-vdW-DF2": ["doesn't stay", "doesn't stay", "doesn't stay"], "optB88-vdW": ["doesn't stay", "doesn't stay", "doesn't stay"]}, "SiO₂": {"r²SCAN+rVV10": ["reacts too slowly to stay", "reacts too slowly to stay", "reacts too slowly to stay"], "rev-vdW-DF2": ["reacts too slowly to stay", "reacts too slowly to stay", "reacts too slowly to stay"], "optB88-vdW": ["reacts too slowly to stay", "reacts too slowly to stay", "reacts too slowly to stay"], "HSE06-D3(BJ)": ["reacts too slowly to stay", "reacts too slowly to stay", "reacts too slowly to stay"], "ωB97M-V": ["reacts too slowly to stay", "reacts too slowly to stay", "reacts too slowly to stay"]}}, "log10_of_the_precursor's_uptake_on_Cu(111)_over_that_on_SiO₂": {"without the inhibitor": {"r²SCAN+rVV10": [2.7, "0.9 to 3.2", "-1.3 to 3.4"], "rev-vdW-DF2": ["-0.4 to 4.0", "-2.9 to 4.2", "-4.4 to 4.2"], "optB88-vdW": ["-1.4 to 2.7", "-3.6 to 3.1", "-5.0 to 3.4"], "spread": [4.1, 4.5, 3.7]}}, "at_400_C": {"the inhibitor": "By r²SCAN+rVV10, on Cu(111) the inhibitor doesn't stay, and on SiO₂ it reacts too slowly to stay. On SiO₂ the inhibitor would react in about 10^3.9 s, so a longer dose or a slightly lower barrier would leave some of it. On SiO₂ the inhibitor's own barrier is rough, as its top is no saddle.", "without the inhibitor": "By r²SCAN+rVV10, on Cu(111) the precursor is taken up by reacting (TiBr₄ → TiBr₃* + Br*), at about 10^2 s⁻¹, or at about 10^4 s⁻¹ if the whole molecule, which fills most sites but leaves within a second, is used up at once. On Cu(111) that uptake is an empty site's, but most sites hold the whole molecule, and so react at about 10^1 s⁻¹. On Cu(111) that reaction may have an easier way than the one that is given, so the rate may be too low. On SiO₂ the precursor is taken up by reacting (O–H* + TiBr₄ → O–TiBr₃* + HBr), at about 10^1 s⁻¹. On SiO₂ part of that reaction's way has no calculated top, so the rate may be too high. On SiO₂ that reaction may have an easier way than the one that is given, so the rate may be too low. Its calculated uptake is left undecided between the two by all 3 methods. It's over 1 s⁻¹ on both by r²SCAN+rVV10."}}}